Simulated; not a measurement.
{"formula": "YPt2Cu3", "space_group": "Imm2", "property": "optical response and colour of a metal", "method": {"name": "r²SCAN", "program": "dft", "known_error": "In our tests on 21 metals, its reflectance near 633 nm missed the measured one by 4 percentage points in the median, but by 19 to 28 in copper, TiN and AuAl₂, and in an earlier test by 38 in VN."}, "notes": ["The spectrum is that of independent particles, without local fields or spin–orbit coupling. The free electrons' damping isn't calculated, but taken as 0.1 eV. The transitions between bands are smeared by 0.1 eV, and their lifetimes, which would smooth peaks and dips, are left out.", "A reflectance is a flat surface's at normal incidence, and the colour is that of its mirror reflection in daylight. They and ε are means over polarisations. The film is free-standing and has that mean ε, and the sunlight is AM1.5G. The sphere is far smaller than the wavelength, and a value for a range is a mean over photon energy.", "r²SCAN puts the filled d bands of Cu too high, so any transitions from them begin too low, in a true metal by some tenths of an eV.", "The lowest plasmon is taken as the first energy at which ε₁ rises through zero with an ε₂ under 2, or under 5 if that zero is sharp."], "values": {"unscreened_plasma_energy_of_free_electrons_eV": 3.7, "least_unscreened_plasma_energy_over_polarisations_eV": 3.06, "polarisation_of_plasmon_and_onset": "along a", "lowest_plasmon_eV": null, "interband_onset_eV": null, "reflectance_percent": {"450 nm": 55, "550 nm": 59, "633 nm": 59, "650 nm": 58}, "permittivity_at_633_nm": {"ε1": -2.6, "ε2": 24}, "interband_ε2": {"0.5 eV": 17, "0.75 eV": 28, "1 eV": 55, "1.25 eV": 47, "1.5 eV": 32, "2 eV": 24, "3 eV": 12, "5 eV": 7.7}, "plasmonic_quality_−ε1/ε2_at_633_nm": 0.11, "colour_CIELAB": {"L*": 81, "a*": 0, "b*": 3, "C*": 3}, "sunlight_absorbed_by_an_opaque_piece_percent": 40, "daylight_through_a_10_nm_film_percent": 22, "width_of_hyperbolic_range_eV": 0.0, "absorption_of_a_small_sphere_in_water_um2_per_um3": {"400 to 700 nm": 16, "700 to 1350 nm": 3.9}, "mean_interband_ε2_from_800_to_2500_nm": 39}, "structure": {"cell": {"a": 4.815, "b": 5.457, "c": 7.215}, "sites": [["Y", "2a", 0, 0, 0], ["Pt", "4d", 0, 0.2472, 0.3597], ["Cu", "2b", 0, 0.5, 0.7816], ["Cu", "4c", 0.2498, 0, 0.6092]], "relaxed_in": "r²SCAN", "starting_structure": "a calculated one, made by putting other elements into a structure from the Materials Project or the Crystallography Open Database and relaxing it with the learned potential PET-OMat"}, "ground_state": {"method": "r²SCAN", "program": "dft", "energy_above_hull_meV_per_atom": 21, "magnetic_order": "none"}, "notes_on_the_results": {"notes": ["The free electrons' plasma energy is 3.70 eV (4.2 along a, 3.1 along b and 3.8 along c). The plasmon is given for light polarised along a, where the crystal conducts best. That polarisation's ε₁ first rises through zero at 0.54 eV, but with an ε₂ of 33 that is too damped to count as a plasmon. That polarisation has no plasmon up to 24 eV.", "Up to 8 eV, the mean ε₂ of the transitions between bands has a local peak of 62 at 1.1 eV. For light polarised along a, the ε₂ of the transitions between bands is already over 1 at 0.3 eV, the lowest energy that is looked at, so no onset is given.", "At 633 nm, by axis, ε is −8.8 + 26i along a, −1.9 + 21i along b and 2.9 + 25i along c. Depending on the polarisation, it reflects 65% along a, 56% along b and 55% along c, a contrast of 9 points by the unrounded values.", "The absorption of a small sphere of it in water has no strong, clear peak between 0.5 and 5 eV, but rises to 65 μm² per μm³ by 5 eV. The sphere's plasmon needs ε₁ near −3.5 and a small ε₂.", "From 3.80 eV to 4.73 eV, ε₁ is negative for one polarisation and positive for another, and that is the widest of several such stretches. But to count as hyperbolic it has to be larger in size than ε₂ in both, and no such range is 0.05 eV wide. Within that stretch it comes nearest at 4.04 eV, where ε is 1.3 + 7.8i along a, −1.5 + 8.6i along b and −0.38 + 6.7i along c."]}, "run_times": {"this_property": ["r²SCAN single point with independent-particle optics (6 atoms, 576 k-points, 45 empty bands): 17 min on 4 vCPUs (AMD EPYC)."]}}